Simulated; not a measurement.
{"formula": "ZrCu", "space_group": "Pnma", "property": "plasma frequency and Fermi velocity", "method": {"name": "r²SCAN", "program": "The DFT code and BoltzTraP2 26.3.1", "known_error": "In our tests on 28 metals, its plasma frequencies missed the measured ones by 13% in the median and were mostly too high, most of all in the magnets Fe and FeSn, at 1.7 and 2.6 times the measured."}, "notes": ["BoltzTraP2 interpolated the bands from 1656 irreducible k-points. The sums over the Fermi surface are at 300 K, without spin–orbit coupling. The plasma frequency is Drude's, unscreened. All electrons are taken to have one mean free path λ, which isn't calculated. Correlations that make electrons heavier are left out."], "values": {"plasma_frequency_eV": 2.48, "rms_fermi_velocity_1e5_m_per_s": 2.75, "resistivity_times_mean_free_path_1e-16_ohm_m2": 23.5, "lowest_plasma_frequency_eV": 2.17, "highest_plasma_frequency_eV": 2.7, "resistivity_times_mean_free_path_along_best_axis_1e-16_ohm_m2": 19.6, "resistivity_times_mean_free_path_along_worst_axis_1e-16_ohm_m2": 28.4}, "structure": {"cell": {"a": 6.019, "b": 4.161, "c": 5.555}, "sites": [["Zr", "4c", 0.1614, 0.25, 0.1377], ["Cu", "4c", 0.0491, 0.25, 0.6265]], "relaxed_in": "r²SCAN", "starting_structure": "a calculated one from the Alexandria database"}, "ground_state": {"method": "r²SCAN", "program": "dft", "energy_above_hull_meV_per_atom": 15, "magnetic_order": "none"}, "notes_on_the_results": {"notes": ["The plasma frequency is 2.70 eV along b, 2.54 along c and 2.17 along a, with a root mean square of 2.48. On their own k-mesh, these sums have 0.54 states per eV and atom at the Fermi level.", "The resistivity times λ is 19.6 × 10⁻¹⁶ Ω m² along b, 24.2 along c and 28.4 along a, with a harmonic mean of 23.5."]}, "run_times": {"this_property": ["r²SCAN single point with band energies (8 atoms, 350 k-points, bands at 105 k-points): 33 s on 4 vCPUs (Intel Xeon).", "r²SCAN single point with band energies, 7 runs (8 atoms, 350 k-points): from 9 s (bands at 320 k-points) to 39 s (bands at 828 k-points) on 16 vCPUs, summing to 2.0 min.", "BoltzTraP2, band interpolation and Boltzmann transport, 4 runs (8 atoms, 7 bands): from 2 s (105 irreducible k-points) to 13 s (1,656 irreducible k-points) on 4 vCPUs (AMD EPYC), summing to 21 s.", "Together these used 36 vCPU-minutes."]}}